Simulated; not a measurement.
{"material": "YIn₃ on O-terminated diamond(001)", "family": "contacts to diamond", "design": {"semiconductor": "diamond", "face": "(001)", "contact": "YIn3", "termination": "O"}, "name": "YIn₃ on O-terminated diamond(001)", "semiconductor": "diamond", "semiconductor_face": "(001)", "contact": "YIn3", "contact_structure": "relaxed from COD 1539399", "contact_space_group": "Pm-3m", "spin": "none, so any magnetic order is left out", "terminating_element": "O", "segregated_element": null, "method": "Periodic cells of alternating semiconductor and contact, each with two interfaces and its own orientation of the contact, which takes the strain. The learned potential PET-MAD chose each cell's endings and arrangement. Our DFT code then relaxed all but the semiconductor's middle in r²SCAN (PAW, 480 eV). A barrier joins r²SCAN's Fermi level to the bulk's HSE06 band edges through the electrostatic potential in that middle, with spin–orbit coupling in the valence edge. It and the interface energy are means of the cell's two interfaces. The interface energy is against the bulk semiconductor and the strained contact, whose strain energy is the learned potential's, at the chemical potentials given, which are in the middle of any range that is left free, and against the pure element for any added atoms. That with no reservoir has each cell at the potentials that favour it least, of those that the two crystals allow. A relaxation has settled once its forces are under 0.12 eV/Å and the next step promises under 0.03 eV, or once they are under 0.35 eV/Å and two steps have gained under 0.03 eV.", "check_against_measurements": {"summary": "This method failed its comparison with measurements on such contacts. Against published hole barriers of 38 contacts on bare or terminated diamond, it was 0.62 eV off (root mean square), and 0.31 eV too high on average. The difference between two contacts or terminations was 0.66 eV off, which ties with the 0.67 eV of predicting none. Compounds and interface energies are unchecked. That comparison came before terminated faces were made to keep their order, and a rerun of most of those cases was no better. The calculated gap is 5.30 eV, against a measured 5.47 (as quoted by Baumann and Nemanich, Journal of Applied Physics 83, 2072, 1998). So these values are this method's, and aren't known to be a real contact's.", "properties": {}}, "notes": ["with one cell, the barrier is that of the arrangement found, and another search could give a different one", "the interface energy includes the added atoms' binding, against their own gas or crystal, so it can be negative", "every interface is clean and at 0 K; the search lets the outer 3 to 4 Å of each crystal mix, which for a reactive metal can take up most or all of the contact, as that may be only 11 Å thick", "the search is short and can miss the lowest arrangement, and the barriers have no image lowering or band bending", "the k-mesh is shifted to leave out the zone's centre, so states at a band's very edge aren't sampled; a negative barrier means that the Fermi level lies in the band, and its size is rough", "VASP supplied the band edges' small steps from the k-mesh to the true extrema, and the spin–orbit shift", "each face has one terminating atom for each of its outer atoms, and the search favoured arrangements that keep that layer on it under the contact"], "electron_barrier_eV": 3.76, "hole_barrier_eV": 1.54, "hse06_band_gap_eV": 5.3, "interface_energy_J_per_m2": -3.48, "interface_energy_with_no_reservoir_J_per_m2": -3.18, "values_are": "means over the cells", "cells_without_a_result": 0, "barrier_standard_error_eV": 0.52, "barrier_standard_error_is": "from the 0.52 eV by which such a contact's cells usually scatter", "chemical_potentials_against_the_elements_eV": {"C": 0.0, "Y": -1.08, "In": -0.36}, "cells": [{"contact_face": "(110)", "contact_strains_percent": [0.3, -5.5], "area_angstrom2": 57.1, "formula": "C207In24O18Y10", "electron_barrier_eV": 3.76, "hole_barrier_eV": 1.54, "interface_energy_J_per_m2": -3.48, "k_mesh": [4, 4, 1], "largest_force_eV_per_angstrom": 0.293, "relaxation_settled": true, "thickest_mixed_layer_angstrom": 0.0, "contact_atoms": 34, "contact_atoms_over_3.6_angstrom_from_the_semiconductors": 28, "structure_from_the_learned_potential": {"lattice_angstrom": [[-7.553, 0.0, 0.0], [-2.518, -7.553, 0.0], [1.49, 2.589, 38.59]], "species": ["In", "In", "In", "In", "In", "Y", "Y", "O", "O", "O", "O", "O", "O", "O", "O", "O", "C", "C", "C", "C", "C", "C", "C", "C", "C", "C", "C", "C", "C", "C", "C", "C", "C", "C", "C", "C", "C", "C", "C", "C", "C", "C", "C", "C", "C", "C", "C", "C", "C", "C", "C", "C", "C", "C", "C", "C", "C", "C", "C", "C", "C", "C", "C", "C", "C", "C", "C", "C", "C", "C", "C", "C", "C", "C", "C", "C", "C", "C", "C", "C", "C", "C", "C", "C", "C", "C", "C", "C", "C", "C", "C", "C", "C", "C", "C", "C", "C", "C", "C", "C", "C", "C", "C", "C", "C", "C", "C", "C", "C", "C", "C", "C", "C", "C", "C", "C", "C", "C", "C", "C", "C", "C", "C", "C", "C", "C", "C", "C", "C", "C", "C", "C", "C", "C", "C", "C", "C", "C", "C", "C", "C", "C", "C", "C", "C", "C", "C", "C", "C", "C", "C", "C", "C", "C", "C", "C", "C", "C", "C", "C", "C", "C", "C", "C", "C", "C", "C", "C", "C", "C", "C", "C", "C", "C", "C", "C", "C", "C", "C", "C", "C", "C", "C", "C", "C", "C", "C", "C", "C", "C", "C", "C", "C", "C", "C", "C", "C", "C", "C", "C", "C", "C", "C", "C", "C", "C", "C", "C", "C", "C", "C", "C", "C", "C", "C", "C", "C", "C", "C", "C", "C", "C", "C", "O", "O", "O", "O", "O", "O", "O", "O", "O", "Y", "Y", "In", "In", "In", "In", "In", "In", "In", "Y", "Y", "In", "In", "In", "In", "In", "In", "Y", "Y", "In", "In", "In", "In", "In", "In", "Y", "Y"], "cartesian_positions_angstrom": [[-1.232, -2.84, -14.431], [-3.802, -4.866, -14.385], [-6.25, -0.985, -14.272], [-6.3, -6.709, -14.167], [-1.117, -0.203, -12.359], [-3.896, -2.387, -12.262], [-8.79, -5.16, -12.186], [-2.498, -3.698, -11.083], [-2.556, -1.215, -11.043], [-2.579, -6.321, -11.034], [-7.558, -6.336, -11.032], [-7.553, -1.344, -10.992], [-5.068, -1.34, -10.977], [-5.052, -3.863, -10.956], [-5.067, -6.339, -10.947], [-7.492, -3.834, -10.941], [-2.493, -3.319, -9.777], [-7.554, -6.754, -9.767], [-2.53, -6.744, -9.74], [-5.023, -3.758, -9.745], [-7.556, -0.871, -9.746], [-5.045, -6.359, -9.741], [-2.504, -1.627, -9.742], [-7.538, -3.747, -9.738], [-5.028, -0.862, -9.736], [-1.254, -3.709, -8.931], [-3.756, -3.704, -8.931], [-6.286, -3.755, -8.918], [-3.775, -6.368, -8.91], [-8.818, -6.391, -8.914], [-6.305, -6.367, -8.908], [-3.768, -1.251, -8.881], [-6.286, -1.169, -8.874], [-1.258, -1.252, -8.877], [-8.822, -5.053, -8.085], [-3.757, -5.042, -8.058], [-6.305, -5.058, -8.032], [-6.287, -2.478, -8.019], [-1.216, -2.498, -7.981], [-3.813, -2.494, -7.981], [-1.299, -0.019, -7.961], [-3.734, -0.018, -7.959], [-8.812, -7.552, -7.93], [-2.515, -5.036, -7.151], [-7.56, -5.039, -7.146], [-5.033, -5.043, -7.139], [-2.517, -2.507, -7.11], [-5.04, -2.509, -7.106], [-7.539, -2.509, -7.107], [-5.024, -0.003, -7.081], [-0.009, -0.002, -7.086], [-2.514, -0.002, -7.071], [-2.515, -3.776, -6.244], [-7.547, -3.779, -6.239], [-7.548, -6.29, -6.224], [-5.041, -3.777, -6.238], [-2.524, -6.29, -6.229], [-5.033, -6.289, -6.215], [-5.037, -1.262, -6.209], [-7.552, -1.258, -6.206], [-2.517, -1.262, -6.204], [-3.775, -3.782, -5.348], [-6.297, -3.784, -5.342], [-8.813, -6.289, -5.34], [-1.255, -3.779, -5.346], [-3.774, -6.284, -5.338], [-6.292, -6.285, -5.334], [-3.777, -1.264, -5.326], [-6.293, -1.259, -5.324], [-1.26, -1.262, -5.324], [-3.776, -5.036, -4.45], [-3.777, -7.549, -4.447], [-6.291, -2.519, -4.448], [-6.294, -7.552, -4.446], [-8.813, -5.035, -4.451], [-1.259, -2.518, -4.448], [-6.297, -5.034, -4.449], [-3.777, -2.522, -4.449], [-8.812, -7.552, -4.445], [-2.518, -5.036, -3.561], [-2.518, -2.518, -3.561], [-7.553, -5.036, -3.561], [-7.553, -2.518, -3.561], [-7.553, 0.0, -3.561], [-5.036, -5.036, -3.561], [-5.036, -2.518, -3.561], [-5.036, 0.0, -3.561], [-2.518, 0.0, -3.561], [-2.518, -3.777, -2.67], [-2.518, -1.259, -2.67], [-7.553, -3.777, -2.67], [-7.553, -1.259, -2.67], [-2.518, -6.294, -2.67], [-5.036, -3.777, -2.67], [-5.036, -1.259, -2.67], [-7.553, -6.294, -2.67], [-5.036, -6.294, -2.67], [-8.812, -6.294, -1.78], [-1.259, -3.777, -1.78], [-6.294, -6.294, -1.78], [-6.294, -3.777, -1.78], [-6.294, -1.259, -1.78], [-3.777, -6.294, -1.78], [-3.777, -3.777, -1.78], [-3.777, -1.259, -1.78], [-1.259, -1.259, -1.78], [-8.812, -5.036, -0.89], [-1.259, -2.518, -0.89], [-6.294, -5.036, -0.89], [-6.294, -2.518, -0.89], [-6.294, 0.0, -0.89], [-3.777, -5.036, -0.89], [-3.777, -2.518, -0.89], [-3.777, 0.0, -0.89], [-1.259, 0.0, -0.89], [-7.553, -7.553, 0.0], [-7.553, -5.036, 0.0], [-5.036, -7.553, 0.0], [-5.036, -5.036, 0.0], [-5.036, -2.518, 0.0], [-2.518, -7.553, 0.0], [-2.518, -5.036, 0.0], [-2.518, -2.518, 0.0], [-7.553, -2.518, 0.0], [-7.553, -6.294, 0.89], [-7.553, -3.777, 0.89], [-5.036, -6.294, 0.89], [-5.036, -3.777, 0.89], [-5.036, -1.259, 0.89], [-2.518, -6.294, 0.89], [-2.518, -3.777, 0.89], [-2.518, -1.259, 0.89], [-7.553, -1.259, 0.89], [-3.777, -1.259, 1.78], [-6.294, -6.294, 1.78], [-1.259, -1.259, 1.78], [-3.777, -6.294, 1.78], [-3.777, -3.777, 1.78], [-6.294, -1.259, 1.78], [-8.812, -6.294, 1.78], [-8.812, -3.777, 1.78], [-6.294, -3.777, 1.78], [-6.294, -7.553, 2.67], [-6.294, -5.036, 2.67], [-3.777, -7.553, 2.67], [-3.777, -5.036, 2.67], [-3.777, -2.518, 2.67], [-8.812, -7.553, 2.67], [-8.812, -5.036, 2.67], [-1.259, -2.518, 2.67], [-6.294, -2.518, 2.67], [-2.518, -2.518, 3.561], [-2.518, 0.0, 3.561], [-7.553, -2.518, 3.561], [-2.518, -7.553, 3.561], [-2.518, -5.036, 3.561], [-5.036, -2.518, 3.561], [-7.553, -7.553, 3.561], [-7.553, -5.036, 3.561], [-5.036, -5.036, 3.561], [-2.517, -1.26, 4.449], [-5.039, -3.777, 4.446], [-5.033, -1.258, 4.45], [-5.03, -6.292, 4.448], [-7.55, -1.26, 4.448], [-2.522, -3.778, 4.449], [-7.559, -3.775, 4.45], [-2.514, -6.295, 4.451], [-7.55, -6.293, 4.452], [-3.777, -1.26, 5.331], [-3.78, -3.776, 5.327], [-6.293, -6.297, 5.33], [-6.297, -1.251, 5.342], [-1.252, -1.268, 5.34], [-6.303, -3.772, 5.336], [-3.767, -6.297, 5.341], [-8.81, -6.294, 5.352], [-1.258, -3.782, 5.346], [-3.776, -2.522, 6.209], [-3.779, 0.001, 6.209], [-3.779, -5.032, 6.211], [-6.3, -5.038, 6.214], [-6.295, -2.504, 6.23], [-1.258, -0.015, 6.226], [-6.296, 0.009, 6.244], [-1.254, -2.532, 6.241], [-8.812, -5.034, 6.257], [-5.043, -5.037, 7.068], [-2.53, -0.021, 7.084], [-5.03, -2.502, 7.09], [-2.529, -2.538, 7.108], [-7.543, -7.537, 7.116], [-2.534, -5.04, 7.132], [-7.556, -0.005, 7.14], [-7.538, -5.039, 7.153], [-7.542, -2.514, 7.151], [-5.04, -6.305, 7.93], [-5.03, -3.771, 7.934], [-2.541, -1.312, 7.977], [-5.007, -1.209, 7.986], [-2.557, -3.786, 8.032], [-7.55, -1.26, 8.054], [-2.559, -6.295, 8.034], [-7.519, -6.294, 8.053], [-7.515, -3.775, 8.05], [-3.866, -6.307, 8.869], [-1.319, -1.269, 8.893], [-3.861, -3.779, 8.886], [-3.772, -1.264, 8.907], [-6.231, -1.256, 8.92], [-6.199, -3.769, 8.919], [-6.203, -6.298, 8.92], [-1.269, -3.778, 8.931], [-8.841, -6.29, 8.942], [-1.641, -0.02, 9.726], [-4.175, -5.037, 9.733], [-1.278, -2.508, 9.735], [-5.854, -2.5, 9.757], [-5.841, -5.031, 9.749], [-4.168, -2.524, 9.774], [-8.808, -5.032, 9.763], [-3.342, -0.029, 9.767], [-8.752, -7.552, 9.766], [-1.096, -0.035, 10.942], [-1.236, -2.511, 10.945], [-8.559, -7.519, 10.956], [-3.699, -5.042, 10.978], [-8.744, -5.039, 10.97], [-3.724, -2.581, 11.023], [-6.282, -2.469, 11.058], [-6.216, -5.035, 11.076], [-6.162, -7.54, 11.101], [-4.724, -6.348, 12.241], [-7.451, -3.744, 12.255], [-4.779, -1.382, 12.371], [-7.336, -0.368, 14.239], [-2.246, -2.187, 14.292], [-4.79, -4.004, 14.431], [-7.356, -6.081, 14.435], [-7.326, -3.153, 15.861], [-4.791, -6.932, 15.839], [-4.795, -1.266, 16.033], [-2.291, -5.046, 16.046], [-7.347, -0.345, 17.602], [-4.824, -4.098, 17.647], [-7.298, -5.977, 17.63], [-2.25, -2.19, 17.607], [-4.794, -1.266, 19.315], [-2.282, -5.037, 19.312], [-4.797, -6.93, 19.304], [-7.315, -3.151, 19.317], [-7.292, -5.963, 21.004], [-2.25, -2.202, 21.0], [-4.834, -4.121, 21.026], [-7.335, -0.319, 20.973], [-4.805, -6.922, 22.744], [-7.298, -3.16, 22.787], [-2.28, -5.035, 22.606], [-4.794, -1.269, 22.574]]}, "structure_relaxed_in_r2scan": {"lattice_angstrom": [[-7.553, 0.0, 0.0], [-2.518, -7.553, 0.0], [1.49, 2.594, 38.74]], "species": ["In", "In", "In", "In", "In", "Y", "Y", "O", "O", "O", "O", "O", "O", "O", "O", "O", "C", "C", "C", "C", "C", "C", "C", "C", "C", "C", "C", "C", "C", "C", "C", "C", "C", "C", "C", "C", "C", "C", "C", "C", "C", "C", "C", "C", "C", "C", "C", "C", "C", "C", "C", "C", "C", "C", "C", "C", "C", "C", "C", "C", "C", "C", "C", "C", "C", "C", "C", "C", "C", "C", "C", "C", "C", "C", "C", "C", "C", "C", "C", "C", "C", "C", "C", "C", "C", "C", "C", "C", "C", "C", "C", "C", "C", "C", "C", "C", "C", "C", "C", "C", "C", "C", "C", "C", "C", "C", "C", "C", "C", "C", "C", "C", "C", "C", "C", "C", "C", "C", "C", "C", "C", "C", "C", "C", "C", "C", "C", "C", "C", "C", "C", "C", "C", "C", "C", "C", "C", "C", "C", "C", "C", "C", "C", "C", "C", "C", "C", "C", "C", "C", "C", "C", "C", "C", "C", "C", "C", "C", "C", "C", "C", "C", "C", "C", "C", "C", "C", "C", "C", "C", "C", "C", "C", "C", "C", "C", "C", "C", "C", "C", "C", "C", "C", "C", "C", "C", "C", "C", "C", "C", "C", "C", "C", "C", "C", "C", "C", "C", "C", "C", "C", "C", "C", "C", "C", "C", "C", "C", "C", "C", "C", "C", "C", "C", "C", "C", "C", "C", "C", "C", "C", "C", "C", "O", "O", "O", "O", "O", "O", "O", "O", "O", "Y", "Y", "In", "In", "In", "In", "In", "In", "In", "Y", "Y", "In", "In", "In", "In", "In", "In", "Y", "Y", "In", "In", "In", "In", "In", "In", "Y", "Y"], "cartesian_positions_angstrom": [[-1.295, -2.931, -14.484], [-3.781, -4.818, -14.402], [-6.168, -0.963, -14.381], [-6.33, -6.688, -14.206], [-1.066, -0.233, -12.385], [-3.898, -2.338, -12.287], [-8.798, -5.17, -12.183], [-2.508, -3.697, -11.101], [-2.534, -1.217, -11.058], [-2.59, -6.328, -11.043], [-7.565, -6.334, -11.038], [-7.542, -1.365, -11.002], [-5.063, -1.284, -11.01], [-5.062, -3.739, -10.959], [-5.065, -6.335, -10.952], [-7.498, -3.888, -10.942], [-2.502, -3.325, -9.79], [-7.556, -6.729, -9.768], [-2.533, -6.75, -9.75], [-5.031, -3.743, -9.747], [-7.559, -0.888, -9.756], [-5.042, -6.353, -9.748], [-2.506, -1.61, -9.753], [-7.543, -3.76, -9.74], [-5.033, -0.869, -9.749], [-1.26, -3.715, -8.942], [-3.762, -3.714, -8.942], [-6.291, -3.759, -8.919], [-3.772, -6.366, -8.916], [-8.821, -6.392, -8.926], [-6.304, -6.352, -8.916], [-3.773, -1.247, -8.899], [-6.295, -1.178, -8.895], [-1.259, -1.251, -8.893], [-8.827, -5.057, -8.09], [-3.756, -5.042, -8.067], [-6.308, -5.055, -8.035], [-6.287, -2.477, -8.028], [-1.216, -2.497, -7.993], [-3.814, -2.493, -7.996], [-1.303, -0.021, -7.968], [-3.736, -0.014, -7.974], [-8.816, -7.556, -7.939], [-2.514, -5.036, -7.162], [-7.565, -5.037, -7.157], [-5.032, -5.038, -7.155], [-2.517, -2.509, -7.125], [-5.043, -2.507, -7.113], [-7.538, -2.509, -7.115], [-5.027, -0.005, -7.092], [-0.013, -0.007, -7.09], [-2.52, -0.007, -7.08], [-2.52, -3.776, -6.251], [-7.547, -3.779, -6.244], [-7.55, -6.288, -6.235], [-5.039, -3.78, -6.244], [-2.524, -6.289, -6.235], [-5.035, -6.287, -6.23], [-5.036, -1.259, -6.209], [-7.552, -1.261, -6.21], [-2.516, -1.267, -6.21], [-3.777, -3.781, -5.349], [-6.293, -3.786, -5.345], [-8.812, -6.284, -5.346], [-1.259, -3.78, -5.355], [-3.778, -6.285, -5.341], [-6.294, -6.284, -5.34], [-3.775, -1.263, -5.33], [-6.295, -1.257, -5.325], [-1.257, -1.265, -5.328], [-3.777, -5.035, -4.451], [-3.776, -7.552, -4.449], [-6.294, -2.52, -4.45], [-6.294, -7.551, -4.449], [-8.812, -5.031, -4.453], [-1.259, -2.523, -4.451], [-6.295, -5.036, -4.448], [-3.777, -2.52, -4.451], [-8.812, -7.546, -4.449], [-2.518, -5.036, -3.561], [-2.518, -2.518, -3.561], [-7.553, -5.036, -3.561], [-7.553, -2.518, -3.561], [-7.553, 0.0, -3.561], [-5.036, -5.036, -3.561], [-5.036, -2.518, -3.561], [-5.036, 0.0, -3.561], [-2.518, 0.0, -3.561], [-2.518, -3.777, -2.67], [-2.518, -1.259, -2.67], [-7.553, -3.777, -2.67], [-7.553, -1.259, -2.67], [-2.518, -6.294, -2.67], [-5.036, -3.777, -2.67], [-5.036, -1.259, -2.67], [-7.553, -6.294, -2.67], [-5.036, -6.294, -2.67], [-8.812, -6.294, -1.78], [-1.259, -3.777, -1.78], [-6.294, -6.294, -1.78], [-6.294, -3.777, -1.78], [-6.294, -1.259, -1.78], [-3.777, -6.294, -1.78], [-3.777, -3.777, -1.78], [-3.777, -1.259, -1.78], [-1.259, -1.259, -1.78], [-8.812, -5.036, -0.89], [-1.259, -2.518, -0.89], [-6.294, -5.036, -0.89], [-6.294, -2.518, -0.89], [-6.294, 0.0, -0.89], [-3.777, -5.036, -0.89], [-3.777, -2.518, -0.89], [-3.777, 0.0, -0.89], [-1.259, 0.0, -0.89], [-7.553, -7.553, 0.0], [-7.553, -5.036, 0.0], [-5.036, -7.553, 0.0], [-5.036, -5.036, 0.0], [-5.036, -2.518, 0.0], [-2.518, -7.553, 0.0], [-2.518, -5.036, 0.0], [-2.518, -2.518, 0.0], [-7.553, -2.518, 0.0], [-7.553, -6.294, 0.89], [-7.553, -3.777, 0.89], [-5.036, -6.294, 0.89], [-5.036, -3.777, 0.89], [-5.036, -1.259, 0.89], [-2.518, -6.294, 0.89], [-2.518, -3.777, 0.89], [-2.518, -1.259, 0.89], [-7.553, -1.259, 0.89], [-3.777, -1.259, 1.78], [-6.294, -6.294, 1.78], [-1.259, -1.259, 1.78], [-3.777, -6.294, 1.78], [-3.777, -3.777, 1.78], [-6.294, -1.259, 1.78], [-8.812, -6.294, 1.78], [-8.812, -3.777, 1.78], [-6.294, -3.777, 1.78], [-6.294, -7.553, 2.67], [-6.294, -5.036, 2.67], [-3.777, -7.553, 2.67], [-3.777, -5.036, 2.67], [-3.777, -2.518, 2.67], [-8.812, -7.553, 2.67], [-8.812, -5.036, 2.67], [-1.259, -2.518, 2.67], [-6.294, -2.518, 2.67], [-2.518, -2.518, 3.561], [-2.518, 0.0, 3.561], [-7.553, -2.518, 3.561], [-2.518, -7.553, 3.561], [-2.518, -5.036, 3.561], [-5.036, -2.518, 3.561], [-7.553, -7.553, 3.561], [-7.553, -5.036, 3.561], [-5.036, -5.036, 3.561], [-2.519, -1.259, 4.45], [-5.035, -3.777, 4.449], [-5.039, -1.259, 4.448], [-5.038, -6.294, 4.448], [-7.554, -1.258, 4.452], [-2.515, -3.777, 4.452], [-7.554, -3.776, 4.451], [-2.518, -6.295, 4.451], [-7.556, -6.294, 4.452], [-3.782, -1.26, 5.331], [-3.774, -3.781, 5.334], [-6.299, -6.294, 5.334], [-6.298, -1.254, 5.345], [-1.256, -1.269, 5.344], [-6.299, -3.772, 5.339], [-3.774, -6.297, 5.336], [-8.815, -6.29, 5.352], [-1.252, -3.777, 5.352], [-3.781, -2.52, 6.215], [-3.779, 0.0, 6.217], [-3.776, -5.04, 6.222], [-6.3, -5.034, 6.219], [-6.294, -2.507, 6.234], [-1.259, -0.012, 6.225], [-6.299, 0.011, 6.243], [-1.255, -2.528, 6.248], [-8.805, -5.033, 6.256], [-5.044, -5.038, 7.076], [-2.527, -0.011, 7.092], [-5.031, -2.499, 7.102], [-2.531, -2.538, 7.111], [-7.547, -7.53, 7.125], [-2.524, -5.047, 7.138], [-7.56, -0.002, 7.142], [-7.536, -5.033, 7.158], [-7.541, -2.514, 7.153], [-5.043, -6.299, 7.943], [-5.026, -3.771, 7.94], [-2.547, -1.307, 7.975], [-5.011, -1.204, 7.997], [-2.552, -3.788, 8.027], [-7.551, -1.258, 8.052], [-2.556, -6.302, 8.041], [-7.521, -6.285, 8.062], [-7.514, -3.773, 8.053], [-3.858, -6.306, 8.873], [-1.322, -1.273, 8.892], [-3.847, -3.777, 8.892], [-3.771, -1.26, 8.922], [-6.241, -1.256, 8.931], [-6.198, -3.77, 8.922], [-6.207, -6.289, 8.941], [-1.268, -3.782, 8.925], [-8.845, -6.292, 8.944], [-1.622, -0.025, 9.72], [-4.149, -5.038, 9.723], [-1.294, -2.517, 9.731], [-5.859, -2.503, 9.753], [-5.833, -5.018, 9.767], [-4.146, -2.523, 9.778], [-8.801, -5.036, 9.756], [-3.331, -0.016, 9.774], [-8.749, -7.551, 9.769], [-1.088, -0.059, 10.941], [-1.258, -2.514, 10.94], [-8.535, -7.51, 10.954], [-3.652, -5.046, 10.964], [-8.643, -5.052, 10.957], [-3.722, -2.565, 11.035], [-6.288, -2.444, 11.044], [-6.174, -5.007, 11.1], [-6.128, -7.532, 11.113], [-4.648, -6.348, 12.234], [-7.443, -3.706, 12.253], [-4.753, -1.371, 12.387], [-7.363, -0.37, 14.27], [-2.196, -2.2, 14.337], [-4.869, -4.109, 14.512], [-7.301, -6.041, 14.443], [-7.338, -3.161, 16.04], [-4.796, -6.968, 16.001], [-4.8, -1.292, 15.92], [-2.29, -5.068, 16.035], [-7.314, -0.366, 17.667], [-4.808, -4.116, 17.728], [-7.31, -6.017, 17.7], [-2.297, -2.207, 17.686], [-4.799, -1.295, 19.402], [-2.291, -5.061, 19.357], [-4.806, -6.952, 19.369], [-7.325, -3.172, 19.377], [-7.335, -5.973, 21.055], [-2.276, -2.242, 21.064], [-4.802, -4.151, 21.104], [-7.319, -0.334, 21.029], [-4.801, -6.951, 22.703], [-7.319, -3.167, 22.744], [-2.283, -5.062, 22.872], [-4.805, -1.282, 22.714]]}}], "notes_on_the_results": {"notes": ["the search could add or remove atoms at the chemical potentials given, as if from a reservoir, and the interface energy includes what that gained; had the two crystals been their only source, with pure elements left over, the same cells would give −3.18 J/m², or less if those elements reacted in turn"]}, "run_times": ["structure search with the learned potential PET-MAD (259 atoms): 1,574 s on 16 vCPUs (Intel Xeon).", "r²SCAN relaxation in our DFT code (259 atoms): 427 s on 16 vCPUs (AMD EPYC).", "r²SCAN single point in our DFT code (259 atoms): 1,036 s on 16 vCPUs (AMD EPYC)."]}